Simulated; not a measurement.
{"title": "F₂ breaking the Si–Si chain bond of (*Si)(*SiF)SiF₂, on Si(110), with one F on each top Si atom (after 1 F₂)", "sort": "cleavage of a chain bond", "process": "chemical etching, by neutral molecules or atoms in a vacuum, with no ions, light or solvent", "equation": "(*Si)(*SiF)SiF₂ + F₂(g) → (*Si)SiF₃ + *SiF₂", "notation": "A star marks an atom that is bound to the rest of the solid, a dot a dangling bond, and (g) one molecule or atom in the gas.", "surface": "Si(110), with one F on each top Si atom. It was made from the H-ended face, with F in place of each H. The surface had already been through (*Si)(*SiF)₂SiF + F₂(g) → (*Si)(*SiF)SiF₂ + *SiF₂. Each earlier step gave the lowest such product that a search found, whatever its barrier.", "molecules": ["F₂, fluorine"], "series": [{"series": "A molecule breaks one of a surface atom's bonds (the proton's relay: none; the surface: Si(110), with one F on each top Si atom; the site: 1; the bond: to *SiF (a chain bond); the atom's end groups: F₂; the atom's bonds to the solid: 2; the earlier steps: 1 × F₂)", "what_changes": "the etchant", "here": "F₂"}, {"series": "A molecule breaks one of a surface atom's bonds (the etchant: F₂; the proton's relay: none; the surface: Si(110), with one F on each top Si atom; the site: 1; the atom's end groups: F₂; the atom's bonds to the solid: 2; the earlier steps: 1 × F₂; the kind of bond: one to the solid)", "what_changes": "the bond", "here": "to *SiF (a chain bond)"}, {"series": "A molecule breaks one of a surface atom's bonds (the etchant: F₂; the proton's relay: none; the atom's end groups: F₂; the atom's bonds to the solid: 2; the earlier steps: 1 × F₂; the kind of bond: one to the solid)", "what_changes": "the surface and its site, and where an atom has unlike bonds the one that breaks", "here": "Si(110), with one F on each top Si atom; site 1; (*Si)(*SiF)SiF₂; bond to *SiF (a chain bond)"}, {"series": "A molecule breaks one of a surface atom's bonds (the etchant: F₂; the proton's relay: none; the surface: Si(110), with one F on each top Si atom; the site: 1; the atom's end groups at first: F; the kind of bond: one to the solid; the earlier steps' gas: F₂)", "what_changes": "the number of earlier steps on that atom, and where an atom has unlike bonds the one that breaks", "here": "1, (*Si)(*SiF)SiF₂, bond to *SiF (a chain bond)"}], "method": {"slab": "The slab was cut from the bulk crystal, with 5 atomic layers and an H-capped back. The lowest layer and its H are held. For this record DFT relaxed all but the 24 held atoms of the slab's 86 (Si₆₀H₁₂F₁₄), in a periodic cell of 11.53 by 10.87 Å at 90° (1.25 nm²) that is 27.5 Å high. The cell's sides and the held atoms' places were set beforehand, with our DFT code, another plane-wave PAW code.", "dft": "Plane-wave PAW DFT in VASP 6.6.1, with a cutoff of 500 eV, a 2×2 mesh of k-points shifted from Γ by 0.5 and 0.5 of a step, Gaussian smearing of 0.01 eV and a dipole correction. Each gas is one molecule in a box, at the same cutoff. The PAW datasets are VASP's F_GW_new, H_GW and Si, whose projectors are applied in real space on slabs. Structures were converged on r²SCAN+rVV10's own forces, to 0.03 eV/Å unless a doubt says otherwise, by our optimiser, in which a learned potential only chooses the next point. Each energy is then a single point from a fresh start, with its total moment held at a whole number. Where a closed shell on a slab had orbitals that polarise easily, or a narrow gap, a start with opposed moments was tried too, and a triplet if that won, if the gap was narrow or, in r²SCAN+rVV10, if one atom had filled and empty levels close together. A molecule with a small gap was tried at other total moments. Other methods began from r²SCAN+rVV10's moments, and on a slab kept an open shell's total. The lowest state is given, and that search can miss a lower one. The values in HSE06-D3(BJ), rev-vdW-DF2 and RPBE are such single points on r²SCAN+rVV10's structures, and not those methods' own minima or saddles. RPBE has no dispersion term, so can put a state that dispersion binds, as it does a large adsorbed molecule, far too high. Short launches in RPBE start each run, seed its spins, and print the charges of r²SCAN+rVV10's orbitals, which they then hold still. Their energies and forces, of which VASP can warn, aren't used. HSE06's exact exchange is on VASP's coarser grid (PRECFOCK = Fast), which by an estimate puts about 1% of such cases off by 0.02 to 0.05 eV, or over 10% of a small value.", "search": "Paths were searched with the potential PET-MAD (PET-MAD-S 1.6, learned from r²SCAN without spin), with D3(BJ) added. From 1 choice of reacting atoms it relaxed 80 poses with the bonds half made, tried to climb from 16 of them to saddles, and drove the bonds from 26 other starts, and found 2 paths, repeats included. The lowest paths, if any, were then tried in DFT. Each saddle has a negative curvature in DFT, and was followed down on both sides. A lower path, or another reaction altogether, may exist. Any barrier between the gas and the path's start wasn't searched for in DFT. Beside those counts, a second search from 40 new starts, with another learned potential, offered DFT no further path. Paths that begin after some other reaction were refused. That was so for 17 of the first search's tries, so another reaction may come first. The lowest product was also sought by a second search, from new starts. Products with no other broken bond were also sought from every side of the bond. The searches for paths gave DFT none of this step. In a further try DFT led the etchant to the bond along 2 open lines, which PET-MAD had helped to choose. On a line, one of the etchant's atoms was held near points 0.2 Å apart while the rest relaxed roughly, and was then let go. Saddles were sought freely from the humps of any line that ended as asked. Of 2 starts, 1 gave the step's new bonds with no other change, and 1 took the etchant to another atom or bond. The path that is given came from that try.", "clusters": "A value “on a cluster” is the slab's in HSE06-D3(BJ), plus the named method's less HSE06-D3(BJ)'s on H12F6Si6, which is cut from each structure around the reacting atoms, with H on its 12 cut bonds. A gas is its own cluster. Those runs are PySCF's, all-electron and scalar-relativistic (X2C), with density fitting and no counterpoise correction. The functionals are in x2c-TZVPPall with added diffuse functions, and the VV10 and rVV10 terms are evaluated on densities that were converged without them. Whatever the cluster leaves out, such as most of a molecule's binding by dispersion, stays the hybrid's. As a test of the cut, the change from r²SCAN+rVV10 to HSE06-D3(BJ) in the reaction energy differs by 0.02 eV between cluster and slab, or 0% of that value. In six steps of deposition, ωB97M-V's values on a cluster lay a mean 0.07 eV (6%) from its values on the whole slab in our DFT code, mostly binding more, and 0.19 eV (25%) for one adsorption.", "zero_point_terms": "They are harmonic, from the vibrations of 10 atoms at and around the reacting bonds, with all the others held. DFT's are from central differences of 0.03 Å, which soften the turning of an X–H, so that a free H₂'s or HF's reads up to about 200i cm⁻¹. "}, "known_errors": ["Where 17 saddles from the same search were set against experiments, mostly for small molecules on silicon and metals, r²SCAN+rVV10's energy from the gas was off by 0.38 eV on average (70% of their mean size), and too low in 16. Against seven measured activation energies of eliminations from silanes, halodisilanes and germanes in the gas, r²SCAN+rVV10 with zero-point terms was off by 0.18 eV on average (8%), and missed our mark on the changes between like reactions (0.28 eV off, or about 100% of their mean size). On those molecules ωB97M-V (7%) and CCSD(T) (5%) met our marks. The highest step of one atom's removal didn't predict the measured activation energies of eight whole etches of Si and SiO₂, and missed our mark. Three of those, all by halogens or their atoms, had a stage for which no path to a stable product was found, and the other five were off by 0.8 eV on average (about 80%). These checks, and any counts of repeated searches, are from calculations in our DFT code, another code. The quickest 26 of 28 steps that were searched afresh in both codes had the same sort of outcome, though in one a search found only a part of the path. Their r²SCAN+rVV10 barriers and other energies differed by a mean 0.018 eV (under 2%), and by at most 0.05 eV but for two reaction energies (0.13 and 0.28 eV), whose searches probably found different products. The other 2 weren't compared.", "In a random 44 steps with a whole barrier, a harder search from another seed moved that by a mean 0.04 eV (3%), and lowered no highest saddle by over 0.05 eV, but in two it found only a barrier 0.3 or 0.5 eV (5 or 48%) higher. Of eight with a partial or stray path, it lowered one by 1.05 eV (75% of those barriers' mean). Of 11 with no barrier, it gave a saddle in one. ", "Energies are electronic ones, extrapolated to no smearing, with no zero-point, thermal or entropy terms and no spin–orbit coupling. They hold for this slab and coverage, and the slab's size wasn't varied for this case.", "A surface that earlier steps prepared may not be in its lowest form. ", "An earlier step can leave the site far uphill, by up to 4 eV on diamond and SiC and about 1 eV on H-ended (110) faces of Si and Ge. The next step can relieve that strain, which may then be half or more of its reaction energy."], "doubts": ["In this step both of the molecule's halves form new bonds. A step in which one atom is taken and the rest escapes as a radical wasn't searched, and may be easier.", "Some of these results are doubtful; see the notes after them."], "reacting_bonds": {"mechanism_searched": "The reacting Si atom gains F, and the Si atom from which it parts gains F.", "site_and_mechanism": "directly", "bonds_to_form": ["Si49–F87", "Si56–F88"], "bonds_to_break": ["F87–F88", "Si49–Si56"]}, "outcome": "One saddle was found on the path. A free etchant may well be drawn to another atom first. At the saddle the atoms of one new bond are still 3.5 Å apart. The molecule's second half reaches its atom only as the structure relaxes, on a stretch where no other spin state was tried. It may well land elsewhere, or escape.", "values": [{"quantity": "barrier", "definition": "The energy of the saddle less that of the path's start.", "eV": {"r²SCAN+rVV10": 0.05, "HSE06-D3(BJ)": 0.2, "rev-vdW-DF2": 0.01, "RPBE": 0.1, "ωB97M-V on a cluster": 0.23}, "agreement": "The slab's 3 methods with dispersion span 0.19 eV.", "zero_point_term_to_add_eV": {"r²SCAN+rVV10": -0.02}}, {"quantity": "saddle's energy from the gas", "definition": "The energy of the saddle less that of the reactants apart. It's negative where the saddle lies below the gas's level.", "eV": {"r²SCAN+rVV10": -0.12, "HSE06-D3(BJ)": 0.14, "rev-vdW-DF2": -0.11, "RPBE": 0.18, "ωB97M-V on a cluster": 0.12}, "agreement": "The slab's 3 methods with dispersion disagree on the sign, and span 0.26 eV, or 217% of r²SCAN+rVV10's value. RPBE, without dispersion, has the opposite sign to r²SCAN+rVV10. ωB97M-V on a cluster has the opposite sign to r²SCAN+rVV10.", "zero_point_term_to_add_eV": {"r²SCAN+rVV10": 0.0}}, {"quantity": "reverse barrier", "definition": "The energy of the saddle less that of the path's end.", "eV": {"r²SCAN+rVV10": 7.08, "HSE06-D3(BJ)": 7.06, "rev-vdW-DF2": 6.58, "RPBE": 5.95, "ωB97M-V on a cluster": 7.45}, "agreement": "The slab's 3 methods with dispersion span 0.50 eV, or 7% of r²SCAN+rVV10's value.", "zero_point_term_to_add_eV": {"r²SCAN+rVV10": -0.09}}, {"quantity": "largest rise", "definition": "Each method's own largest rise from one state to a later one, between the reactants and the products, among the states that it calculated. In r²SCAN+rVV10 it's from the path's start to the saddle.", "eV": {"r²SCAN+rVV10": 0.05, "HSE06-D3(BJ)": 0.2, "rev-vdW-DF2": 0.01, "RPBE": 0.18, "ωB97M-V on a cluster": 0.23}, "agreement": "The slab's 3 methods with dispersion span 0.19 eV.", "zero_point_term_to_add_eV": {"r²SCAN+rVV10": -0.02}}, {"quantity": "adsorption energy", "definition": "The energy of the path's start less that of the reactants apart. It's negative where the gas binds, before it reacts. Only places near the reacting sites were searched.", "eV": {"r²SCAN+rVV10": -0.17, "HSE06-D3(BJ)": -0.06, "rev-vdW-DF2": -0.12, "RPBE": 0.09, "ωB97M-V on a cluster": -0.11}, "agreement": "The slab's 3 methods with dispersion agree on the sign, and span 0.11 eV, or 65% of r²SCAN+rVV10's value. RPBE, without dispersion, has the opposite sign to r²SCAN+rVV10.", "zero_point_term_to_add_eV": {"r²SCAN+rVV10": 0.02}}, {"quantity": "reaction energy", "definition": "The energy of the path's end less that of the reactants apart. It's negative where the step releases energy. The product is the minimum in which this path ends, and may not be the lowest.", "eV": {"r²SCAN+rVV10": -7.2, "HSE06-D3(BJ)": -6.92, "rev-vdW-DF2": -6.69, "RPBE": -5.76, "ωB97M-V on a cluster": -7.33}, "agreement": "The slab's 3 methods with dispersion agree on the sign, and span 0.51 eV, or 7% of r²SCAN+rVV10's value. RPBE, without dispersion, has the same sign as r²SCAN+rVV10.", "zero_point_term_to_add_eV": {"r²SCAN+rVV10": 0.09}}, {"quantity": "reaction energy to the lowest product found", "definition": "The same equation's energy, to the lowest product of a separate search over sites and conformers, which a learned potential proposed and DFT relaxed. No path to that product was calculated. This case's series take this value. Its route or site: directly. In it Si49 is bonded to F87, F85, F73 and Si46; Si56 is bonded to F80, F88, Si38 and Si53; F87 is bonded to Si49; F88 is bonded to Si56.", "eV": {"r²SCAN+rVV10": -7.94, "HSE06-D3(BJ)": -7.61, "rev-vdW-DF2": -7.35, "RPBE": -6.42}, "agreement": "The slab's 3 methods with dispersion agree on the sign, and span 0.59 eV, or 7% of r²SCAN+rVV10's value. RPBE, without dispersion, has the same sign as r²SCAN+rVV10."}], "rate_constants": {"about": "log₁₀ of rates in s⁻¹ over one saddle at one site, by harmonic transition-state theory. Each takes its method's energies, and r²SCAN+rVV10's quantum vibrations of the atoms that the zero-point terms cover, with those under 50 cm⁻¹ raised to that. The spread is that of the methods with dispersion. It isn't the whole error, since tunnelling, other paths, anharmonic motion and the other atoms' entropy are left out. None is given where a barrier is too low for the theory, or from a molecule that the method binds by under 3kT. They haven't been checked against measurements, and aren't rates of growth or etching.", "tables": [{"of": "From the gas over the saddle. It's for a free site and an ideal gas at 1 Torr, and holds while adsorbed molecules mostly desorb again. None is given where they would mostly fill the site.", "rates": [{"celsius": 25, "log10_per_second": {"r²SCAN+rVV10": 4.9, "HSE06-D3(BJ)": 0.5, "rev-vdW-DF2": 4.7, "RPBE": -0.3, "ωB97M-V on a cluster": 0.8}, "spread_in_decades": 4.4}, {"celsius": 250, "log10_per_second": {"r²SCAN+rVV10": 4.2, "HSE06-D3(BJ)": 1.7, "rev-vdW-DF2": 4.2, "RPBE": 1.3, "ωB97M-V on a cluster": 1.9}, "spread_in_decades": 2.5}, {"celsius": 600, "log10_per_second": {"r²SCAN+rVV10": 4.1, "HSE06-D3(BJ)": 2.6, "rev-vdW-DF2": 4.0, "RPBE": 2.3, "ωB97M-V on a cluster": 2.7}, "spread_in_decades": 1.5}]}, {"of": "From the path's start over the saddle. The molecule can desorb instead, so this doesn't rank gases by how readily they react.", "rates": [{"celsius": 25, "log10_per_second": {"r²SCAN+rVV10": 11.6, "HSE06-D3(BJ)": null, "rev-vdW-DF2": null, "RPBE": null, "ωB97M-V on a cluster": 8.6}}, {"celsius": 250, "log10_per_second": {"r²SCAN+rVV10": 11.8, "HSE06-D3(BJ)": null, "rev-vdW-DF2": null, "RPBE": null, "ωB97M-V on a cluster": null}}]}, {"of": "Backwards from the path's end over the saddle.", "rates": [{"celsius": 25, "log10_per_second": {"r²SCAN+rVV10": -104.3, "HSE06-D3(BJ)": -103.9, "rev-vdW-DF2": -95.8, "RPBE": -85.1, "ωB97M-V on a cluster": -110.6}, "spread_in_decades": 14.8}, {"celsius": 250, "log10_per_second": {"r²SCAN+rVV10": -53.1, "HSE06-D3(BJ)": -52.8, "rev-vdW-DF2": -48.2, "RPBE": -42.1, "ωB97M-V on a cluster": -56.6}, "spread_in_decades": 8.4}, {"celsius": 600, "log10_per_second": {"r²SCAN+rVV10": -25.8, "HSE06-D3(BJ)": -25.7, "rev-vdW-DF2": -22.9, "RPBE": -19.2, "ωB97M-V on a cluster": -27.9}, "spread_in_decades": 5.0}]}]}, "notes": ["In the potential, 2 of the 2 paths that were found reached the product with no saddle."], "states": {"about": "All of these are r²SCAN+rVV10's, unless a key names another method. An atom's number is its place in the cell, and a bonded neighbour is any atom within about 1.3 times the sum of the covalent radii, which at a saddle can be a mere contact. Energies count from the surface before the step, with any arriving gas far away. An imaginary wavenumber is from DFT's curvature along a direction that the optimiser's model gave, so its size is roughly a lower limit. A slab's gap and edges are those of the whole thin slab at its k-points, surface states and underside included, so they aren't the material's own. Those points omit Γ, so they can overstate even the slab's gap, and serve only to compare states. Where a molecule has no bound empty level, its LUMO is a state of its box. The dipole is the whole cell's, and is positive where its positive end is on top. Bader's charges are left out where their basins were doubtful, and on a slab with covalent bonds between like atoms, where their signs can mislead. Hirshfeld's are on another scale, and are usually several times smaller. ", "in_order": [{"state": "the surface before the step", "is": "a minimum", "lengths_Å": {"Si49–Si56": 2.36}, "bonded_neighbours_Å": {"Si49": "F73 1.59, F85 1.60, Si46 2.34, Si56 2.36", "Si56": "F80 1.60, Si53 2.36, Si38 2.36, Si49 2.36"}, "hirshfeld_charges_e": {"Si49": 0.32, "Si56": 0.19}, "gap_eV": {"r²SCAN+rVV10": 2.02, "HSE06-D3(BJ)": 2.45}, "band_edges_from_the_vacuum_eV": {"r²SCAN+rVV10": {"highest_filled": -7.08, "lowest_empty": -5.07}, "HSE06-D3(BJ)": {"highest_filled": -7.44, "lowest_empty": -4.99}}, "dipole_e_Å": -1.25}, {"state": "the arriving gas", "is": "a molecule of F₂", "lengths_Å": {"F87–F88": 1.4}, "bonded_neighbours_Å": {"F87": "F88 1.40", "F88": "F87 1.40"}, "hirshfeld_charges_e": {"F87": 0.0, "F88": 0.0}, "homo_lumo_gap_eV": {"r²SCAN+rVV10": 4.66, "HSE06-D3(BJ)": 7.13}}, {"state": "the path's start", "is": "a minimum", "energy_eV": -0.17, "lengths_Å": {"Si49–F87": 3.6, "Si56–F88": 3.12, "F87–F88": 1.4, "Si49–Si56": 2.36}, "bonded_neighbours_Å": {"Si49": "F73 1.60, F85 1.60, Si46 2.35, Si56 2.36", "Si56": "F80 1.60, Si53 2.36, Si49 2.36, Si38 2.36", "F87": "F88 1.40", "F88": "F87 1.40"}, "hirshfeld_charges_e": {"Si49": 0.3, "Si56": 0.17, "F87": 0.02, "F88": 0.03}, "gap_eV": {"r²SCAN+rVV10": 1.26, "HSE06-D3(BJ)": 2.45}, "dipole_e_Å": -1.21}, {"state": "the saddle", "is": "a saddle", "energy_eV": -0.12, "lengths_Å": {"Si49–F87": 3.54, "Si56–F88": 2.85, "F87–F88": 1.45, "Si49–Si56": 2.38}, "angles_deg": {"F88–F87–Si49": 38, "Si56–Si49–F87": 90, "F87–F88–Si56": 165, "Si49–Si56–F88": 58}, "bonded_neighbours_Å": {"Si49": "F73 1.59, F85 1.60, Si46 2.37, Si56 2.38", "Si56": "F80 1.60, Si53 2.36, Si38 2.36, Si49 2.38", "F87": "F88 1.45", "F88": "F87 1.45"}, "hirshfeld_charges_e": {"Si49": 0.3, "Si56": 0.18, "F87": 0.0, "F88": 0.02}, "gap_eV": {"r²SCAN+rVV10": 0.76, "HSE06-D3(BJ)": 1.62}, "dipole_e_Å": -1.29}, {"state": "the path's end", "is": "a minimum", "energy_eV": -7.2, "lengths_Å": {"Si49–F87": 1.59, "Si56–F88": 1.69, "F87–F88": 2.35, "Si49–Si56": 3.51}, "bonded_neighbours_Å": {"Si49": "F87 1.59, F73 1.60, F85 1.62, F88 1.97, F86 2.23, Si46 2.42", "Si56": "F80 1.58, F88 1.69, Si53 2.31, Si38 2.37", "F87": "Si49 1.59", "F88": "Si56 1.69, Si49 1.97"}, "hirshfeld_charges_e": {"Si49": 0.43, "Si56": 0.34, "F87": -0.2, "F88": -0.09}, "gap_eV": {"r²SCAN+rVV10": 1.99, "HSE06-D3(BJ)": 2.44}, "dipole_e_Å": -1.33, "other_bonds_since_the_reactants": "Si49–F86 and Si49–F88 formed"}]}, "structures": {"about": "Positions in Å of the reacting groups and the atoms that hold them, with the vacuum along +z. The minima and saddles are r²SCAN+rVV10's. The slab is periodic in its plane, so two bonded atoms may be printed a cell apart.", "the path's start": "Si38 3.88 6.76 12.96; Si46 5.73 2.66 12.92; Si49 5.37 3.62 15.02; Si53 1.91 4.11 14.88; Si56 3.86 5.43 14.91; F73 4.49 2.53 15.79; F80 3.87 6.43 16.17; F85 6.73 3.53 15.85; F86 6.63 5.96 15.73; F87 4.81 3.45 18.58; F88 4.57 4.61 17.84", "the saddle": "Si38 3.89 6.75 12.95; Si46 5.71 2.68 12.93; Si49 5.36 3.62 15.08; Si53 1.90 4.10 14.89; Si56 3.83 5.44 14.93; F73 4.49 2.48 15.77; F80 3.80 6.52 16.11; F85 6.76 3.47 15.83; F86 6.61 5.92 15.69; F87 5.16 3.74 18.61; F88 4.85 4.52 17.43", "the path's end": "Si38 3.88 6.76 12.96; Si46 5.80 2.65 13.11; Si49 6.00 3.14 15.48; Si53 1.57 4.12 14.83; Si56 3.43 5.47 14.91; F73 5.43 1.72 15.92; F80 3.78 6.31 16.20; F85 7.60 2.89 15.54; F86 6.33 5.27 14.87; F87 5.92 3.93 16.86; F88 4.26 4.03 15.19"}, "notes_on_the_results": {"doubts": ["In the path's end F88 bridges Si49 and Si56, which the equation doesn't show."]}, "run_times": ["search for the lowest product with the learned potential PET-MAD and D3(BJ), 2 runs (86 to 88 atoms): 230 to 288 s each on 16 vCPUs (AMD EPYC).", "relaxations with the learned potential PET-MAD and D3(BJ) (86 atoms): 200 s on 8 vCPUs (AMD EPYC).", "search for the step's paths with the learned potential PET-MAD and D3(BJ), 2 runs (88 atoms): 631 to 4,958 s each on 16 vCPUs (AMD EPYC).", "starts for a second search with the learned potential PET-MAD and D3(BJ), 2 runs (88 atoms): 242 to 352 s each on 8 vCPUs (AMD EPYC, Intel Xeon).", "searches for saddles and their ends with a learned potential, and not DFT, 2 runs (88 atoms): 164 to 165 s each on one shared H100.", "single points of a molecule or a capped cluster in HSE06-D3(BJ), ωB97M-V, r²SCAN+rVV10, in a triple-zeta basis, in PySCF, 3 runs (2 to 22 atoms): 13 to 233 s each on 8 vCPUs (AMD EPYC).", "single points of a molecule or a capped cluster in HSE06-D3(BJ), ωB97M-V, r²SCAN+rVV10, in a triple-zeta basis, in PySCF, 5 runs (24 atoms): 230 to 419 s each on 16 vCPUs (AMD EPYC, Intel Xeon).", "search for open lines to the bond with the learned potential PET-MAD and D3(BJ) (88 atoms): 899 s on 16 vCPUs (AMD EPYC).", "first guesses at the step's saddles with the learned potential PET-MAD and D3(BJ) (88 atoms): 340 s on 16 vCPUs (AMD EPYC).", "relaxations with a learned potential, and not DFT (88 atoms): 17 s on one shared H100.", "checks of the proposed structures with the learned potential PET-MAD and D3(BJ) (88 atoms): 18 s on 8 vCPUs (Intel Xeon).", "search for an intact product with the learned potential PET-MAD and D3(BJ) (88 atoms): 400 s on 16 vCPUs (AMD EPYC)."]}